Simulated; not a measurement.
{"formula": "VSb3(PO4)6", "space_group": "R3", "property": "orbital make-up of the electronic states", "method": {"name": "r²SCAN+U (U = 1 eV on V), with Löwdin's projections of the states", "program": "our DFT code", "known_error": "In our tests on eleven compounds of Cr to Ni, VASP's U, which acts on other orbitals than our DFT code's, gave the d states 1 to 9 points more of the valence edge, in one made the lowest empty state another band's, and moved the d states' centre up by up to 0.4 eV and the anion's p down by up to 0.6 in the five where those were compared, while another choice of orbitals often changes a share by 10 to 60% of itself."}, "notes": ["Our DFT code projects the states on free atoms' orbitals, made orthogonal by Löwdin's method, and our own script averages over energy, so counts and shares are approximate.", "A shell's centre is the mean energy of the middle 80% of its filled states, over all its element's atoms, and its marks are the means around their 10% and 90% points. Its count includes its share of the bonds, so a formally empty shell has one too.", "Energies are from the valence-band top, and states are counted down to −12 eV, or −17 for Sb 5s. A shell may have gaps between its marks, so its centre is a mean and needn't be a level. Weight in a distant band can pull a mark far out, and the centre too.", "The U lowers the filled states of the shell that it acts on and raises the empty ones, so these figures depend on its size.", "The shares of the highest filled and the lowest empty state are means over any states that are degenerate with them. Those within 0.3 eV can differ, since a flatter band nearby can outweigh that state.", "The rest of the states lies in shells that aren't named, such as most elements' outer s, or in no orbital, as between the atoms. Most metals' empty p shells aren't projected on, so their neighbours' counts and shares take in part of that weight.", "These states are calculated without spin–orbit coupling, which would split Sb 5p.", "The remaining notes are on the crystal's structure and ground state.", "In our tests on oxides, the gap in r²SCAN with a U missed measured ones by 0.5 eV on average, and was about as often too wide as too narrow.", "r²SCAN+U can choose the wrong magnetic order, or give one to a crystal that really has none."], "caution": "Some of these results are doubtful; see the notes after them.", "values": {"filled_shells": {"V 3d": {"electrons_per_atom": 3.0, "centre_eV": -2.15, "lower_mark_eV": -7.0, "upper_mark_eV": 0.0}, "Sb 5s": {"electrons_per_atom": 0.6, "centre_eV": -12.36, "lower_mark_eV": -13.5, "upper_mark_eV": -7.2}, "Sb 5p": {"electrons_per_atom": 1.1, "centre_eV": -8.91, "lower_mark_eV": -11.0, "upper_mark_eV": -5.0}, "P 3p": {"electrons_per_atom": 1.0, "centre_eV": -7.16, "lower_mark_eV": -9.5, "upper_mark_eV": -4.2}, "O 2p": {"electrons_per_atom": 4.9, "centre_eV": -4.81, "lower_mark_eV": -8.7, "upper_mark_eV": -2.6}}, "shares_within_0.3_eV_of_the_valence_band_top_percent": {"V 3d": 77, "O 2p": 19, "P 3p": 2, "the rest": 3}, "shares_within_0.3_eV_of_the_conduction_band_bottom_percent": {"V 3d": 69, "O 2p": 13, "Sb 5s": 8, "P 3p": 3, "the rest": 7}, "shares_of_the_highest_filled_state_percent": {"V 3d": 76, "O 2p": 20, "P 3p": 2, "the rest": 2}, "shares_of_the_lowest_empty_state_percent": {"Sb 5s": 42, "O 2p": 24, "P 3p": 4, "V 3d": 1, "the rest": 29}, "other_spins_edge_below_the_valence_band_top_eV": 2.09, "other_spins_edge_above_the_conduction_band_bottom_eV": 0.01, "top_and_bottom_have_opposite_spins": false}, "structure": {"cell": {"a": 8.324, "c": 22.268}, "sites": [["V", "3a", 0, 0, 0.0041], ["Sb", "3a", 0, 0, 0.2146], ["Sb", "3a", 0, 0, 0.5002], ["Sb", "3a", 0, 0, 0.7094], ["P", "9b", 0.0026, 0.2859, 0.106], ["P", "9b", -0.0022, 0.713, 0.6087], ["O", "9b", 0.0808, 0.219, 0.7601], ["O", "9b", -0.0071, 0.8013, 0.5483], ["O", "9b", 0.081, 0.22, 0.058], ["O", "9b", -0.0236, 0.806, 0.2692], ["O", "9b", 0.1444, 0.4598, 0.8338], ["O", "9b", 0.1899, 0.7536, 0.6224], ["O", "9b", 0.1996, 0.7539, 0.3251], ["O", "9b", 0.1299, 0.497, 0.1152]], "relaxed_in": "r²SCAN+U (U = 1 eV on V)", "starting_structure": "a calculated one from the Materials Project"}, "ground_state": {"method": "r²SCAN+U", "program": "our DFT code", "energy_above_hull_meV_per_atom": 0, "magnetic_order": "ferromagnetic", "kind_of_order_is_decided_in_this_method": false}, "notes_on_the_results": {"notes": ["What a shell has below the lowest energy that is counted, as in the 2s bands of N, O and F, is left out, so its count can be short. That limit may run through a band here, so the marks and centres of Sb 5p may depend on it.", "The remaining notes are on the crystal's structure and ground state.", "The crystal's relaxation moved far from the starting structure.", "The magnetic order is undecided, since the lowest states are too close to rank with confidence. The spins lie 8.3 Å or more apart and hardly couple, so they would be paramagnetic at all but the lowest temperatures.", "The electrons with a U may settle in several states, and this is the lowest that a search found in this cell."]}, "run_times": {"this_property": ["Our DFT code, r²SCAN+U single point with density of states (34 atoms, 4×4×4 k-mesh, 8×8×8 k-mesh for the density of states, spin-polarised): 3.5 min on 16 vCPUs (AMD EPYC)."]}}